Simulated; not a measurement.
{"formula": "La5P4Se", "space_group": "Immm", "property": "surface energy and work function", "of": {"face": "(0 0 1)", "termination": "half a plane of LaSe, with P at 2.12 Å beneath it as cut"}, "method": {"name": "r²SCAN+rVV10 on a slab", "program": "dft", "known_error": "In our r²SCAN tests, work functions were 0.2 eV too low on average and up to 0.7 (37 faces of 16 crystals), and five elements' mean surface energies within 21% of measurement; compounds' are untested."}, "notes": ["The surface stress is rough: in our test on one face of a metal, it went from 0.8 to 1.9 N/m with the mesh and the thickness.", "The cut leaves half of one plane on each side, and a face that ends in a whole plane can have very different values.", "The cut breaks 7.7 La–P (3.01 Å) and 7.7 La–Se (3.12 Å) bonds per nm², for the two new faces together.", "The slab is bare and stoichiometric. A learned potential (PET-OMat) chose its cut and starting positions, from which r²SCAN+rVV10 relaxed it. A reconstruction may have been missed, and no other thickness was tried."], "structure": {"cell": {"a": 4.275, "b": 6.05, "c": 21.429}, "sites": [["La", "2a", 0, 0, 0], ["La", "4i", 0, 0, 0.1996], ["La", "4i", 0, 0, 0.3942], ["P", "4j", 0.5, 0, 0.0988], ["P", "4j", 0.5, 0, 0.2998], ["Se", "2d", 0.5, 0, 0.5]], "relaxed_in": "r²SCAN+rVV10", "starting_structure": "a calculated one from the Alexandria database", "slab": {"atoms": 20, "thickness_A": 10.7, "surface_cell": {"a": 6.05, "b": 8.55, "gamma": 90.0}}}, "values": {"surface_energy_J_per_m2": 1.05, "work_function_eV": 2.66, "tensile_surface_stress_averaged_over_directions_N_per_m": 0.6, "outer_atoms_move_out_from_slab_middle_A": {"La": -0.28, "Se": 0.0}}, "ground_state": {"method": "r²SCAN+rVV10", "program": "dft", "energy_above_hull_meV_per_atom": 3, "magnetic_order": "none"}, "run_times": {"this_property": ["The learned potential PET-OMat, first guess at the structure, which DFT may not use (10 atoms): 10 s on 4 vCPUs (AMD EPYC).", "The learned potential PET-OMat, screening and relaxations of candidate slabs, 3 runs (at most 112 atoms): from 29 s (1 face) to 3.2 min (14 faces) on 16 vCPUs (AMD EPYC), summing to 4.4 min.", "r²SCAN+rVV10 relaxation in a fixed cell, 4 runs (cell with vacuum): from 24 s (20 atoms, 30 k-points, 4 steps) to 4.1 min (60 atoms, 20 k-points, 5 steps) on 16 vCPUs, summing to 8.3 min.", "r²SCAN+rVV10 single point, 8 runs: from 47 s (10 atoms, 858 k-points) to 2.7 min (60 atoms, 35 k-points, cell with vacuum) on 16 vCPUs, summing to 12 min.", "Together these used 6.6 vCPU-hours.", "These runs were for 4 cuts of its faces together."]}}